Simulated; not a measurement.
{"molecule": "TaCl2Br3", "what": "The cross section and rate for the ionisation of tribromodichlorotantalum by electrons, with its polarisability, in the gas", "formula": "Br3Cl2Ta", "about": "Each species is calculated as one molecule in vacuum, in its lowest form found. Molecules are chosen to fill series, and some have never been made.", "series": ["The ions of MCl2Br3, in the gas", "The ions of TaClₙBr3, in the gas", "The ions of TaCl₅₋ₙBrₙ, in the gas", "The ions of TaCl2Brₙ, in the gas"], "method": {"structure": "The lowest form found of the neutral, a singlet, from starts that the learned potential OrbMol-v2 proposed. It was relaxed in ωB97X-D3(BJ), in PySCF.", "cross_section": "The binary-encounter-Bethe (BEB) model of Kim and Rudd (Phys. Rev. A 50, 3954), a formula with no fitted constant, on the binding and kinetic energies of Hartree–Fock orbitals from PySCF 2.15.1. Those are in def2-TZVP. The level with the largest share (84%) of the orbital that ωB97X-D3(BJ)'s ion lacks is moved to ωB97M-V's vertical ionisation energy, as is any that lies above that, and the others keep Hartree–Fock's energies, which are often too deep. The rates depend strongly on those levels, so they're rougher than the peak. It's the total over all the ions that a collision gives, but leaves out excitation followed by autoionisation. Orbitals of like energies are listed together. Atoms beyond Ne have that basis uncontracted, and SBKJC core potentials, after Huo and Kim (Chem. Phys. Lett. 319, 576). Ionisation from those cores is left out.", "on_G₀W₀'s_levels": "The same sum, on ωB97X-D3(BJ)'s orbitals in that basis, with their binding energies from PySCF's G₀W₀ (density-fitted, by analytic continuation), and with no level moved. Each estimates a band of the photoelectron spectrum, without spin–orbit coupling, though beyond about 20 eV a real band often breaks up into satellites. Levels that DFT puts deeper than 40 eV only keep DFT's energies, and are marked so. A level's make-up is Löwdin's, in the free atoms' orbitals.", "dipole_and_polarisability": "ωB97M-V without its VV10 term, in PySCF, with all electrons in x2c-TZVPPall and diffuse functions. The polarisability is the electronic part alone, from the dipole in small static fields."}, "checks_against_measurements": ["On 1 measured peak cross section of a transition metal's compound, BEB on Hartree–Fock's levels is off by 0.30 Å² (2.0%), but that is too few to judge. BEB on G₀W₀'s levels is off by 9.7%.", "The rates, and the cross sections away from the peak, aren't checked.", "On 23 measured first photoelectron bands of transition metals' compounds (mostly closed shells), G₀W₀ is off by a mean of 0.25 eV (2.6%) and at most 0.7 eV, which passes the limit of 5% that was set beforehand. Their deeper levels aren't checked.", "On 16 measured polarisabilities (of hydrides, halides, three metallocenes and OsO4), ωB97M-V is off by a mean of 0.31 Å³ (3.6%), which passes the limit of 6% that was set beforehand, as do its trends. It had no case like this one, so this counts as unchecked."], "vertical_ionisation_energy_eV": {"ωB97M-V": 10.31, "PBE0-D3(BJ)": 10.0, "r²SCAN-D4": 9.8, "B2GP-PLYP-D3(BJ)": 10.22, "CCSD(T)": 10.29}, "Hartree–Fock_orbitals_[binding_eV,kinetic_eV,electrons]": [[11.1, 20.2, 2, "moved to the ionisation energy"], [11.3, 20.3, 2], [11.9, 21.1, 4], [12.3, 23.5, 2], [12.4, 20.3, 2], [13.3, 18.0, 2], [13.8, 20.4, 4], [14.5, 19.2, 2], [14.7, 23.0, 4], [15.0, 20.7, 2], [15.6, 26.7, 2], [16.0, 22.4, 2], [28.2, 14.4, 2], [28.8, 14.5, 4], [29.8, 15.5, 2], [30.5, 15.1, 2], [53.9, 46.7, 6], [93.0, 36.2, 2]], "BEB_cross_section_Å²": {"12 eV": 0.369, "15 eV": 2.74, "20 eV": 8.23, "30 eV": 14.9, "50 eV": 19.9, "70 eV": 20.6, "100 eV": 19.6, "200 eV": 15.1, "500 eV": 8.6, "1000 eV": 5.15}, "its_peak": {"eV": 68, "Å²": 20.6}, "BEB_rate_coefficient_for_Maxwellian_electrons_m³_per_s": {"kT = 2 eV": {"value": 3.9e-16, "with_the_methods'_highest_and_lowest_ionisation_energies": [3.9e-16, 4.4e-16]}, "kT = 3 eV": {"value": 3.8e-15, "with_the_methods'_highest_and_lowest_ionisation_energies": [3.8e-15, 4.1e-15]}, "kT = 5 eV": {"value": 2.8e-14, "with_the_methods'_highest_and_lowest_ionisation_energies": [2.8e-14, 2.9e-14]}, "kT = 10 eV": {"value": 1.5e-13, "with_the_methods'_highest_and_lowest_ionisation_energies": [1.5e-13, 1.5e-13]}}, "on_G₀W₀'s_levels": {"G₀W₀_levels_[binding_eV,kinetic_eV,electrons,make-up]": [[10.4, 20.7, 4, "92% Br 4p"], [11.1, 21.8, 4, "66% Br 4p, 33% Cl 3p"], [11.4, 24.0, 2, "71% Cl 3p, 28% Br 4p"], [11.5, 20.4, 2, "67% Br 4p, 31% Cl 3p"], [12.3, 18.1, 2, "74% Br 4p"], [12.7, 20.6, 4, "60% Br 4p, 36% Cl 3p"], [13.3, 19.4, 2, "38% Br 4p, 37% Cl 3p"], [13.4, 23.7, 4, "48% Br 4p, 25% Ta 5d"], [13.7, 21.0, 2, "62% Cl 3p, 23% Ta 5d"], [14.0, 27.3, 2, "59% Cl 3p, 24% Ta 5d"], [14.6, 21.9, 2, "54% Cl 3p, 25% Br 4p"], [24.0, 14.6, 2, "88% Br 4s"], [24.6, 15.0, 4, "76% Br 4s"], [25.0, 15.3, 2, "66% Cl 3s, 22% Br 4s"], [25.5, 14.8, 2, "75% Cl 3s"], [48.5, 46.6, 6, "98% Ta 5p", "DFT's"], [83.1, 36.7, 2, "98% Ta 5s", "DFT's"]], "BEB_cross_section_Å²": {"12 eV": 0.822, "15 eV": 4.44, "20 eV": 10.7, "30 eV": 18.2, "50 eV": 23.3, "70 eV": 23.8, "100 eV": 22.4, "200 eV": 17.0, "500 eV": 9.6, "1000 eV": 5.73}, "its_peak": {"eV": 64, "Å²": 23.9}, "BEB_rate_coefficient_for_Maxwellian_electrons_m³_per_s": {"kT = 2 eV": 6.2e-16, "kT = 3 eV": 5.5e-15, "kT = 5 eV": 3.7e-14, "kT = 10 eV": 1.8e-13}, "agreement": "Its first level, at 10.37 eV, is within 1% of ωB97M-V's vertical ionisation energy without its spin–orbit shift. Its peak is 16% above that on Hartree–Fock's levels, and its rate at kT = 3 eV is 44% above theirs."}, "in_ωB97M-V": {"dipole_moment_D": 0.18, "mean_polarisability_Å³": 20.7}, "atoms_in_ωB97X-D3(BJ)_Å": "Ta 0.000 0.000 0.000; Cl -1.743 0.000 -1.449; Cl -1.198 -1.368 1.424; Br 0.140 1.671 1.737; Br 1.724 -1.682 -0.167; Br 1.263 1.466 -1.520", "run_times": ["ωB97X-D3(BJ) relaxations of a neutral species, with its vibrations, and its single points in four functionals and with spin–orbit coupling, and its ions at that structure, its Hartree–Fock orbitals and its dipole in small fields, in PySCF (6 atoms): 2,527 s on 8 vCPUs (AMD EPYC).", "ωB97X-D3(BJ) single points of a neutral and its cation, with the neutral's Hartree–Fock orbitals and G0W0 levels, in PySCF (6 atoms): 145 s on 8 vCPUs (AMD EPYC)."]}